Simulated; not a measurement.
{"formula": "LaY2ScTe4", "space_group": "P2/m", "property": "plasma frequency and Fermi velocity", "method": {"name": "r²SCAN+rVV10", "program": "The DFT code and BoltzTraP2 26.3.1", "known_error": "In our tests on 28 metals, its plasma frequencies missed the measured ones by 13% in the median and were mostly too high, most of all in the magnets Fe and FeSn, at 1.7 and 2.6 times the measured."}, "notes": ["BoltzTraP2 interpolated the bands from 4862 irreducible k-points. The sums over the Fermi surface are at 300 K, without spin–orbit coupling. The plasma frequency is Drude's, unscreened. All electrons are taken to have one mean free path λ, which isn't calculated. Correlations that make electrons heavier are left out."], "structure": {"cell": {"a": 7.537, "b": 4.347, "c": 7.584, "beta": 109.3}, "sites": [["La", "1a", 0, 0, 0], ["Y", "1e", 0.5, 0.5, 0], ["Y", "1g", 0.5, 0, 0.5], ["Sc", "1f", 0, 0.5, 0.5], ["Te", "2m", 0.2461, 0, 0.7353], ["Te", "2n", 0.2562, 0.5, 0.2658]], "relaxed_in": "r²SCAN+rVV10", "starting_structure": "a calculated one from the Alexandria database"}, "values": {"plasma_frequency_eV": 4.79, "rms_fermi_velocity_1e5_m_per_s": 6.23, "resistivity_times_mean_free_path_1e-16_ohm_m2": 14.1, "lowest_plasma_frequency_eV": 4.76, "highest_plasma_frequency_eV": 4.83, "resistivity_times_mean_free_path_along_best_axis_1e-16_ohm_m2": 13.7, "resistivity_times_mean_free_path_along_worst_axis_1e-16_ohm_m2": 14.3}, "ground_state": {"method": "r²SCAN+rVV10", "program": "dft", "energy_above_hull_meV_per_atom": 68, "magnetic_order": "none"}, "notes_on_the_results": {"notes": ["The plasma frequency is 4.83 eV at 14° from c and 4.76 across that direction, with a root mean square of 4.79. On their own k-mesh, these sums have 0.66 states per eV and atom at the Fermi level.", "The resistivity times λ is 13.7 × 10⁻¹⁶ Ω m² at 9° from [10−1], 14.2 at 10° from [101] and 14.3 along b, with a harmonic mean of 14.1."]}, "run_times": {"this_property": ["r²SCAN+rVV10 single point with band energies, 11 runs (8 atoms, 210 k-points): from 10 s (bands at 100 k-points) to 68 s (bands at 1,621 k-points) on 16 vCPUs, summing to 4.8 min.", "BoltzTraP2, band interpolation and Boltzmann transport, 4 runs (8 atoms, 6 bands): from 4 s (100 irreducible k-points) to 17 s (1,744 irreducible k-points) on 4 vCPUs (AMD EPYC), summing to 31 s.", "BoltzTraP2, band interpolation and Boltzmann transport (8 atoms, 6 bands, 4,862 irreducible k-points): 58 s on 32 vCPUs (AMD EPYC).", "Together these used 1.8 vCPU-hours."]}}